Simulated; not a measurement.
{"formula": "MgTiO3", "space_group": "R-3", "property": "lattice thermal conductivity", "of": {"temperature_K": 600}, "method": {"name": "the phonons' Boltzmann equation with three-phonon, four-phonon and isotope scattering, and wave-like tunnelling between branches, on forces from r²SCAN", "program": "The DFT code, phono3py 4.13 and FourPhonon 1.3, with our own scripts for the force constants", "known_error": "In our test of r²SCAN near 300 K on 7 crystals with such strongly damped phonons, it was typically a factor of 1.4 from the measured value, and mostly too low."}, "notes": ["The conductivity is a mean over directions, for the perfect lattice as it is at 0 K, whether or not that survives to this temperature.", "The force constants were fitted to the forces in 142 randomly displaced supercells, with Born charges found by perturbation theory with r²SCAN.", "The strongest bonds set the cubic forces' share, which says little of a loosely held atom.", "The carriers' medians are weighted by the heat that each mode carries, and that of the free path needn't be the product of the other two. These medians follow whichever modes still carry the heat, so more scattering can raise them.", "Branches are counted from the lowest at each wavevector.", "The phonons' mesh has 1,089 wavevectors, and a listed mode's share of the heat is that of all its equivalent wavevectors together. The modes nearest Γ also stand for the longer waves that the mesh misses, so their shares, and those of the lowest frequencies, depend on the mesh.", "Tunnelling between branches is in the conductivity, and is left out of the shares of the heat and of the medians. Tunnelling isn't calculated again for any figure in grains, with one isotope or without four-phonon scattering.", "The grains' walls are taken to scatter every phonon.", "Wavevectors q are in the reciprocal axes of the conventional cell.", "The remaining notes are on the crystal's structure and ground state.", "In a wide-gap oxide of Ti, V, Nb, Ta, Mo or W, the gap in r²SCAN is typically 0 to 15% below the measured edge of absorption, by our tests."], "caution": "Some of these results are doubtful; see the notes after them.", "structure": {"cell": {"a": 5.054, "c": 13.879}, "sites": [["Mg", "6c", 0, 0, 0.1454], ["Ti", "6c", 0, 0, 0.356], ["O", "18f", 0.0177, 0.3717, 0.92]], "relaxed_in": "r²SCAN", "starting_structure": "a measured one from the Crystallography Open Database"}, "values": {"conductivity_W_per_m_K": 5.9, "conductivity_by_axis_W_per_m_K": {"a": 6.1, "b": 6.1, "c": 5.5}, "isotopically_pure_conductivity_W_per_m_K": 5.9, "conductivity_in_100_nm_grains_W_per_m_K": 4.7, "lattice_thermal_diffusivity_mm2_per_s": 1.6, "isochoric_heat_capacity_MJ_per_m3_K": 3.71, "heat_carriers": {"median_free_path_nm": 16, "median_speed_km_per_s": 4.7, "median_lifetime_ps": 3.2, "percent_of_heat_capacity_that_carries_half_the_heat": 0.67}, "frequency_below_which_heat_is_carried_cm-1": {"50%": 104, "90%": 309}, "percent_of_heat_by_frequency_cm-1": {"0 to 50": 8, "50 to 100": 39, "100 to 150": 23, "150 to 200": 11, "200 to 250": 4, "250 to 300": 5, "300 to 350": 4, "350 to 400": 2, "over 400": 5}, "percent_of_heat_by_branch": {"1": 19, "2": 33, "3": 28, "4": 1, "5": 2, "6": 2, "7 to 30": 15}, "modes_that_carry_the_most_heat": [{"branch": 3, "at": "q = (1/11, 0, 0)", "equivalent_wavevectors": 6, "frequency_cm-1": 65, "speed_km_per_s": 9.3, "lifetime_ps": 12, "percent_of_heat": 7.6}, {"branch": 2, "at": "q = (1/11, 0, 1/3)", "equivalent_wavevectors": 6, "frequency_cm-1": 55, "speed_km_per_s": 5.2, "lifetime_ps": 23, "percent_of_heat": 4.5}, {"branch": 1, "at": "q = (0, 1/11, 1/3)", "equivalent_wavevectors": 6, "frequency_cm-1": 54, "speed_km_per_s": 5.2, "lifetime_ps": 20, "percent_of_heat": 3.9}, {"branch": 2, "at": "q = (1/11, 0, 0)", "equivalent_wavevectors": 6, "frequency_cm-1": 35, "speed_km_per_s": 5.1, "lifetime_ps": 17, "percent_of_heat": 3.3}, {"branch": 3, "at": "q = (0, 0, 1/3)", "equivalent_wavevectors": 2, "frequency_cm-1": 67, "speed_km_per_s": 8.2, "lifetime_ps": 13, "percent_of_heat": 3.0}, {"branch": 1, "at": "q = (1/11, 0, 0)", "equivalent_wavevectors": 6, "frequency_cm-1": 32, "speed_km_per_s": 4.7, "lifetime_ps": 16, "percent_of_heat": 2.6}, {"branch": 3, "at": "q = (1/11, 0, 1/3)", "equivalent_wavevectors": 6, "frequency_cm-1": 91, "speed_km_per_s": 8.4, "lifetime_ps": 3.8, "percent_of_heat": 2.0}, {"branch": 3, "at": "q = (1/11, 1/11, 0)", "equivalent_wavevectors": 6, "frequency_cm-1": 111, "speed_km_per_s": 8.9, "lifetime_ps": 4.0, "percent_of_heat": 1.9}], "heat_capacity_weighted_anharmonic_linewidth_percent_of_frequency": 4.2, "cubic_forces_at_classical_thermal_displacements_percent_of_harmonic": 19, "four_phonon_percent_of_heat_carrying_phonons_scattering": 9, "tunnelling_percent_of_conductivity": 16}, "ground_state": {"method": "r²SCAN", "program": "dft", "energy_above_hull_meV_per_atom": 0, "magnetic_order": "none"}, "notes_on_the_results": {"notes": ["The conductivity would be 9% higher without four-phonon scattering, and unchanged in the relaxation-time approximation.", "Our own correction for the longest sound waves, which phono3py's mesh samples poorly, gives 11% of the conductivity.", "At 600 K its phonons are strongly damped. Heat then also shifts their frequencies, which is left out, and can change the value by a third or more.", "A separate calculation of its harmonic spectrum, by frozen waves, found no imaginary mode at its own wavevectors."]}, "run_times": {"this_property": ["Drawing of randomly displaced supercells: 1 s on 4 vCPUs (AMD EPYC).", "r²SCAN single point, 124 runs: from 7 s (30 atoms, 9 k-points) to 51 s (50 atoms, 9 k-points) on 4 vCPUs, summing to 33 min.", "r²SCAN single point, 22 runs (50 atoms, 12 k-points): 7 to 19 s each on 16 vCPUs, summing to 4.2 min.", "r²SCAN DFPT permittivity and Born charges with their ground state (10 atoms, 98 k-points): 93 s on 16 vCPUs (Intel Xeon).", "phono3py and FourPhonon, phonon Boltzmann transport with three-phonon scattering and randomly sampled four-phonon processes, after a fit of force constants to given forces (10 atoms, 1,089 three-phonon q-points): 3.8 min on 16 vCPUs (Intel Xeon).", "Together these used 4.7 vCPU-hours."]}}